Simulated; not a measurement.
{"formula": "LuPd3", "space_group": "Pm-3m", "property": "relaxed structure and formation energy", "method": {"name": "r²SCAN", "program": "dft", "known_error": "On alloys and other crystals with few anions or none in our tests, it missed measured formation enthalpies by 0.05 eV per atom and volumes by 1.5% on average. Its competing phases and elements may have used one too. Put on one zero, their energies agreed within 0.13 meV per atom in nine of ten, but about one magnetic run in fifty ended in another state."}, "notes": ["A learned potential took the relaxation's first steps, and DFT finished it. No distortion of lower symmetry was looked for, except any that an order of spins or orbitals brings, so the crystal may be unstable against one.", "The hull is built from a list of measured and predicted phases of these elements, in the same method. Most of those were relaxed by a learned potential and then loosely by DFT, which in a few left the potential's cell as it was.", "In our tests the cohesive energies of 22 transition metals missed by 0.4 eV per atom on average, and a compound carries its elements' errors in proportion.", "The states at the Fermi level are averaged over about 0.1 eV.", "Our list of phases has no other structure of this formula, so none was compared."], "structure": {"cell": {"a": 4.049}, "sites": [["Lu", "1a", 0, 0, 0], ["Pd", "3c", 0, 0.5, 0.5]], "relaxed_in": "r²SCAN", "before_relaxation": {"source": "a measured one from the Crystallography Open Database", "space_group": "Pm-3m", "cell": {"a": 4.029}, "sites": [["Lu", "1a", 0, 0, 0], ["Pd", "3c", 0, 0.5, 0.5]]}}, "values": {"formation_energy_eV_per_atom": -0.918, "energy_above_hull_meV_per_atom": 0, "cohesive_energy_eV_per_atom": 5.08, "band_gap_eV": 0.0, "states_at_fermi_level_per_eV_per_atom": 0.5, "unenhanced_sommerfeld_coefficient_mJ_per_K2_per_mol_of_atoms": 1.17, "density_g_per_cm3": 12.36, "volume_Å3_per_atom": 16.6, "magnetic_order": "none", "dimensions_of_bonding": 3, "is_polar": false, "nearest_neighbours_Å": {"Lu–Pd": 2.86}, "neighbours": {"Lu": "12 Pd at 2.86 Å [cuboctahedron]", "Pd": "4 Lu at 2.86 Å and 8 Pd at 2.86 Å [cuboctahedron]"}, "lowest_mixture_of_other_formulas": [{"formula": "LuPd5", "space_group": "Cmmm", "share_of_atoms": 0.6, "formation_energy_eV_per_atom": -0.622, "structure_is_from": "Alexandria"}, {"formula": "Lu3Pd5", "space_group": "Cmcm", "share_of_atoms": 0.4, "formation_energy_eV_per_atom": -0.971, "structure_is_from": "OQMD"}], "energy_above_that_mixture_meV_per_atom": -156}, "measured": ["Measured at an unlisted temperature: a = 4.029 Å (Erdmann and Keller, Journal of Solid State Chemistry 7, 40, 1973; COD 1523562). The relaxed volume is 1.5% larger.", "The measured Sommerfeld coefficient is 3.5 ± 0.5 mJ/K² per mole of formula units, from 2 to 8 K, by relaxation calorimetry, on a polycrystal (Le et al., arXiv:1011.2160, 2010).", "Measured: Sommerfeld coefficient 0.875 mJ/(K² mol of atoms) (give or take 0.5, from 2 to 8 K, by relaxation calorimetry, on a polycrystal).", "Measured: volume 16.35 Å³/atom (diffraction).", "Measured: volume 16.43 Å³/atom (diffraction)."], "notes_on_the_results": {"notes": ["The formation energy is relative to hcp Lu (ferromagnetic in r²SCAN, unlike the real metal; the moments lower it by about 25 meV per atom) and fcc Pd (ferromagnetic in r²SCAN, unlike the real metal; the moments lower it by about 10 meV per atom).", "The relaxed crystal is itself among the listed phases, one from the Materials Project, and the Materials Project or the COD lists a sample in its space group.", "No lower state came from starting with parallel spins."]}, "run_times": {"relaxation_and_ground_state": ["r²SCAN single point, 4 runs (4 atoms): from 3 s (500 k-points, spin-polarised, light settings) to 4 s (128 k-points, spin-polarised) on 4 vCPUs (AMD EPYC), summing to 13 s.", "r²SCAN relaxation, 2 runs (4 atoms): 4 s (9×9×9 k-mesh, 5 steps) and 13 s (3,456 k-points, 4 steps) on 4 vCPUs (AMD EPYC).", "r²SCAN single point with band energies (4 atoms, 686 k-points, bands at 140 k-points): 5 s on 4 vCPUs (AMD EPYC).", "Together these used 2.3 vCPU-minutes."]}}